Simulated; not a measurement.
{"formula": "Cs2MgSn3Se8", "space_group": "P2_12_12_1", "property": "the band gap in LAK, TASK, mTASK or HLE17, semilocal stand-ins for a hybrid", "method": {"name": "a meta-GGA made for gaps, starting from the crystal as relaxed in r²SCAN+rVV10", "program": "VASP 6.6.1", "settings": {"functional": "HLE17"}, "run_in": "HLE17", "in_general": "Each meta-GGA is self-consistent on the ground state's structure and magnetic order, without spin–orbit coupling. Against measured gaps, our mean signed errors for s–p semiconductors and for insulators over 4.5 eV were: TASK +0.1 and −0.5 eV, mTASK +0.4 and +0.5, LAK −0.2 and −2.4, HLE17 −0.3 and −1.7, and r²SCAN −0.6 and −2.5. All were low for oxides with empty d shells, and TASK averaged −0.7 in oxides and fluorides. VASP gives the levels, and our own scripts find the band edges. Any check in GPAW calls Libxc through a wrapper of our own for LAK and HLE17, and makes some of its PAW files afresh.", "caveats": ["HLE17's authors scaled its exchange and correlation empirically, partly to match semiconductors' measured band gaps, and this crystal may have been among those used."]}, "values": {"band_gap_in_HLE17_in_eV": 1.61, "excess_of_the_least_direct_gap_over_the_band_gap_in_HLE17_in_eV": 0.02}, "structure": {"cell": {"a": 7.93, "b": 12.675, "c": 18.502}, "sites": [["Cs", "4a", 0.2426, 0.1835, 0.1545], ["Cs", "4a", 0.2483, 0.8753, 0.0524], ["Mg", "4a", 0.0171, 0.998, 0.3459], ["Sn", "4a", 0.0043, 0.4822, 0.6525], ["Sn", "4a", 0.232, 0.4289, 0.9848], ["Sn", "4a", 0.2392, 0.4443, 0.3209], ["Se", "4a", 0.0104, 0.1166, 0.9529], ["Se", "4a", 0.0144, 0.1114, 0.739], ["Se", "4a", 0.0268, 0.8791, 0.2329], ["Se", "4a", 0.035, 0.8737, 0.4564], ["Se", "4a", 0.2338, 0.6254, 0.1571], ["Se", "4a", 0.2379, 0.6258, 0.9519], ["Se", "4a", 0.2466, 0.8637, 0.85], ["Se", "4a", 0.2483, 0.6416, 0.3548]], "relaxed_in": "r²SCAN+rVV10", "starting_structure": "a measured one from the Crystallography Open Database"}, "notes_on_the_results": {"notes": ["Band gap in HLE17, by VASP, on the structure that r²SCAN+rVV10 gave: 1.61 eV, indirect, from a point near k = (0, 0.22, 0) to Γ. At their nearest, the two edges' k-points lie 0.11 Å⁻¹ apart. The least direct gap is 1.63 eV, at Γ. Here k is in the reciprocal axes of the conventional cell.", "Band gap in r²SCAN+rVV10 itself, by our DFT code in the ground state: 1.65 eV, direct, at Γ."]}, "run_times": {"this_calculation": ["VASP, HLE17 ground state and band-edge search (56 atoms, 6 k-points): 69 min on 60 vCPUs (AMD EPYC)."]}}